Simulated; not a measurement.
{"formula": "LaNiGe2", "space_group": "Cmcm", "property": "orbital make-up of the electronic states", "method": {"name": "r²SCAN, with Löwdin's projections of the states", "program": "our DFT code", "known_error": "In our tests on 61 crystals, our DFT code and VASP agreed within 0.05 eV on a centre and 1 point on a share nine times in ten, but another choice of orbitals often changes a share by 10 to 60% of itself, and typically moves a centre by 0.1 eV, or by 0.3 for an early metal's d and 0.7 for a metal's p."}, "notes": ["Our DFT code projects the states on free atoms' orbitals, made orthogonal by Löwdin's method, and our own script averages over energy, so counts and shares are approximate.", "A shell's centre is the mean energy of the middle 80% of its filled states, over all its element's atoms, and its marks are the means around their 10% and 90% points. Its count includes its share of the bonds, so a formally empty shell has one too.", "Energies are from the Fermi level, and states are counted down to −12 eV, or −17 for La 5d, Ge 4s and Ge 4p. A shell may have gaps between its marks, so its centre is a mean and needn't be a level. Weight in a distant band can pull a mark far out, and the centre too.", "Densities of states are of both spins, and are converged to about 5%, except beside narrow peaks and in dips. Those at the Fermi level are averaged over about 0.1 eV, so beside a steep edge they take in its tail.", "The rest of the states lies in shells that aren't named, such as most elements' outer s, or in no orbital, as between the atoms. Most metals' empty p shells aren't projected on, so their neighbours' counts and shares take in part of that weight.", "The d shell of La is wide enough to take in part of the neighbours' states, so its weight in the filled states and at the Fermi level can be too high.", "The f shell of La is empty in the free atom, so its count is mixed in from other states, and its weight in the filled states and at the Fermi level depends much on the projection."], "structure": {"cell": {"a": 4.329, "b": 16.856, "c": 4.238}, "sites": [["La", "4c", 0, 0.1089, 0.25], ["Ni", "4c", 0, 0.3168, 0.25], ["Ge", "4c", 0, 0.4566, 0.25], ["Ge", "4c", 0, 0.75, 0.25]], "relaxed_in": "r²SCAN", "starting_structure": "a calculated one from the Materials Project"}, "values": {"filled_shells": {"La 5d": {"electrons_per_atom": 2.2, "centre_eV": -2.71, "lower_mark_eV": -8.6, "upper_mark_eV": -0.5}, "La 4f": {"electrons_per_atom": 0.2, "centre_eV": -1.78, "lower_mark_eV": -5.6, "upper_mark_eV": -0.2}, "Ni 3d": {"electrons_per_atom": 8.9, "centre_eV": -2.14, "lower_mark_eV": -3.4, "upper_mark_eV": -1.0}, "Ge 4s": {"electrons_per_atom": 1.4, "centre_eV": -8.76, "lower_mark_eV": -10.6, "upper_mark_eV": -4.5}, "Ge 4p": {"electrons_per_atom": 2.8, "centre_eV": -3.05, "lower_mark_eV": -7.0, "upper_mark_eV": -0.8}}, "states_at_the_fermi_level_per_eV_per_atom": 0.45, "mean_states_per_eV_per_atom_in_ranges_from_the_fermi_level": {"−1.5 to 0 eV": 0.68, "−0.3 to 0 eV": 0.45, "0 to 0.3 eV": 0.41, "0 to 1.5 eV": 0.37}, "shares_at_the_fermi_level_percent": {"Ni 3d": 31, "Ge 4p": 29, "La 5d": 27, "La 4f": 5, "Ge 4s": 5, "the rest": 5}, "states_at_the_fermi_level_per_eV_per_atom_of_its_element": {"La 5d": 0.48, "La 4f": 0.088, "Ni 3d": 0.55, "Ge 4s": 0.042, "Ge 4p": 0.26}}, "ground_state": {"method": "r²SCAN", "program": "our DFT code", "energy_above_hull_meV_per_atom": 0, "magnetic_order": "none"}, "notes_on_the_results": {"notes": ["Within 1.5 eV of the Fermi level the density of states, per eV and atom and averaged over about 0.1 eV, is highest (1.22) at the lower end of that range. Within 1.5 eV of the Fermi level it is lowest (0.27) at +0.55 eV."]}, "run_times": {"this_property": ["Our DFT code, r²SCAN single point with density of states (8 atoms, 9×9×9 k-mesh, 16×16×16 k-mesh for the density of states): 53 s on 16 vCPUs (AMD EPYC)."]}}